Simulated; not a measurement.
{"formula": "KTl(SeH)2", "space_group": "I4/m", "property": "Bader charges", "method": {"name": "r²SCAN, with Bader's analysis of the density", "program": "our DFT code", "known_error": "In our tests on over 100 crystals, our DFT code's and VASP's mean charges of an element differed by 0.01 e in the median, and by about 0.3 e at most, in perchlorates, where our DFT code's match a calculation with all the electrons."}, "notes": ["A Bader charge is not an oxidation state: in a salt it's usually smaller, and in an alloy it also counts how the atoms share the space.", "Our own script averages the atoms' charges, and gives any maximum of the density on a bond between two like atoms of a non-metal or metalloid to those atoms.", "The values leave out spin–orbit coupling.", "The remaining notes are on the crystal's structure and ground state.", "The gap in r²SCAN is typically 20 to 30% too narrow, by our tests.", "With spin–orbit coupling a gap in r²SCAN is usually too narrow, so it needn't be nearer the real one than the gap without."], "values": {"mean_charges_e": {"K": 0.83, "Tl": 0.54, "H": -0.11, "Se": -0.58}, "mean_basin_volumes_Å3": {"K": 21.9, "Tl": 32.8, "H": 7.3, "Se": 35.3}}, "structure": {"cell": {"a": 7.904, "c": 8.962}, "sites": [["K", "4d", 0, 0.5, 0.25], ["Tl", "4e", 0, 0, 0.2202], ["H", "8h", 0.2513, 0.3965, 0], ["Se", "8h", 0.209, 0.7432, 0]], "relaxed_in": "r²SCAN", "starting_structure": "a calculated one, made by putting other elements into a structure from the Materials Project or the Crystallography Open Database and relaxing it with the learned potential PET-OMat"}, "ground_state": {"method": "r²SCAN", "program": "our DFT code", "energy_above_hull_meV_per_atom": 12, "magnetic_order": "none"}, "run_times": {"this_property": ["Our DFT code, r²SCAN single point with Bader charges (12 atoms, 192 k-points): 30 s on 4 vCPUs (Intel Xeon)."]}}